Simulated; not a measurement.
{"formula": "CoGeS", "space_group": "P2_1", "property": "electric field gradients and quadrupole couplings", "method": {"name": "r²SCAN", "program": "dft", "known_error": "In our tests on 74 crystals, 83 quadrupole couplings of various elements lay typically 10% from the measured ones, and within 25% four times in five, though small ones can be far off."}, "notes": ["The gradients are for atoms at rest. Vzz is the tensor's principal value of largest size. A coupling is the size of eQVzz/h, for the isotope's tabulated quadrupole moment Q (Stone, IAEA, INDC(NDS)-0833, 2021). A site's number counts its element's sites in the structure's order."], "caution": "Some of these results are doubtful; see the notes after them.", "structure": {"cell": {"a": 5.759, "b": 5.674, "c": 5.81, "beta": 115.2}, "sites": [["Co", "2a", 0.2108, 0, 0.4768], ["Co", "2a", 0.2444, 0.4979, 0.9496], ["Ge", "2a", 0.155, 0.1349, 0.0738], ["Ge", "2a", 0.3473, 0.6323, 0.384], ["S", "2a", 0.16, 0.3692, 0.5739], ["S", "2a", 0.3499, 0.8744, 0.8798]], "relaxed_in": "r²SCAN", "starting_structure": "a calculated one from the Alexandria database"}, "values": {"sites": {"Co1": {"Vzz_1e21_V_per_m2": 6.87, "asymmetry": 0.9, "Vzz_axis": "at 78° to its shortest bond (to S)", "isotope": "59Co", "quadrupole_coupling_size_MHz": 69.8, "highest_NQR_line_MHz": 13.7}, "Co2": {"Vzz_1e21_V_per_m2": 5.89, "asymmetry": 0.48, "Vzz_axis": "towards a neighbouring S", "isotope": "59Co", "quadrupole_coupling_size_MHz": 59.8, "highest_NQR_line_MHz": 12.5}, "Ge1": {"Vzz_1e21_V_per_m2": -19.3, "asymmetry": 0.07, "isotope": "73Ge", "quadrupole_coupling_size_MHz": 91.3, "highest_NQR_line_MHz": 15.2}, "Ge2": {"Vzz_1e21_V_per_m2": 12.0, "asymmetry": 0.83, "isotope": "73Ge", "quadrupole_coupling_size_MHz": 56.9, "highest_NQR_line_MHz": 8.93}, "S1": {"Vzz_1e21_V_per_m2": -3.27, "asymmetry": 0.61, "isotope": "33S", "quadrupole_coupling_size_MHz": 5.48, "highest_NQR_line_MHz": 2.91}, "S2": {"Vzz_1e21_V_per_m2": -3.3, "asymmetry": 0.96, "isotope": "33S", "quadrupole_coupling_size_MHz": 5.54, "highest_NQR_line_MHz": 3.17}}}, "ground_state": {"method": "r²SCAN", "program": "dft", "energy_above_hull_meV_per_atom": 20, "magnetic_order": "none"}, "notes_on_the_results": {"notes": ["By Löwdin's projections, Co1's d orbitals hold 7.92 electrons, and dxy + dx²−y² − (dxz + dyz)/2 − dz² is +0.14, with z along the axis of Vzz; Co2's d orbitals hold 7.92 electrons, and dxy + dx²−y² − (dxz + dyz)/2 − dz² is +0.14, with z along the axis of Vzz. These counts move charge from anions to cations, so they compare only between sites with like neighbours, and to about 0.03 electron. A positive imbalance makes Vzz more positive, but uneven p orbitals, which aren't counted, often outweigh it.", "Where the asymmetry is near 1, Vzz's sign and axis say little.", "The remaining notes are on the crystal's structure and ground state.", "In r²SCAN, a gap as narrow as this crystal's is often half the real one, or less."]}, "run_times": {"this_property": ["r²SCAN single point with electric field gradients (12 atoms, 252 k-points): 47 s on 4 vCPUs (AMD EPYC).", "r²SCAN single point (12 atoms, 252 k-points): 71 s on 4 vCPUs (AMD EPYC).", "Together these used 7.9 vCPU-minutes."]}}